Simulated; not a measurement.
{"title": "GaF₃ leaving (*F)(*SbH)GaF₂, on bare GaSb(110) (after 3 HF)", "sort": "desorption of a product", "process": "chemical etching, by neutral molecules or atoms in a vacuum, with no ions, light or solvent", "equation": "(*F)(*SbH)GaF₂ → the surface without it + GaF₃(g)", "notation": "A star marks an atom that is bound to the rest of the solid, a dot a dangling bond, and (g) one molecule or atom in the gas.", "surface": "bare GaSb(110). The surface had already been through *Ga + *Sb + HF(g) → *Ga–F + *Sb–H. Then came *GaF + *Sb + HF(g) → *GaF–F + *Sb–H. Then came *GaF₂ + *Sb + HF(g) → *GaF₂–F + *Sb–H. Each earlier step gave the lowest such product that a search found, whatever its barrier.", "series": [{"series": "A surface atom desorbs with its end groups (the earlier steps: 3 × HF on one cation; what leaves with it: F₃)", "what_changes": "the surface and its site", "here": "bare GaSb(110); Ga"}, {"series": "A surface atom desorbs with its end groups (the surface: bare GaSb(110); the earlier steps: 3 × HX on one Ga; what leaves with it: X₃; the atom: Ga)", "what_changes": "the halogen X", "here": "F"}], "method": {"slab": "The slab was cut from the bulk crystal, with 5 atomic layers and a bare, relaxed back. The lowest 2 are held. For this record DFT relaxed all but the 24 held atoms of the slab's 66 (Ga₃₀Sb₃₀H₃F₃), in a periodic cell of 12.95 by 12.21 Å at 90° (1.58 nm²) that is 25 Å high.", "dft": "Plane-wave PAW DFT, with a cutoff of 570 eV (around which the plane waves fade out), a 2×2 mesh of k-points shifted from Γ by 0.5 and 0.5 of a step, Gaussian smearing of 0.01 eV and a dipole correction. Each gas is one molecule in a box, at the same cutoff. Structures were converged on r²SCAN+rVV10's own forces, to 0.03 eV/Å unless a doubt says otherwise, by our optimiser, in which a learned potential only chooses the next point. Each energy is then a single point with a search for lower electronic states, magnetic ones included. The values in HSE06-D3(BJ), rev-vdW-DF2, RPBE and ωB97M-V are such single points on r²SCAN+rVV10's structures, and not those methods' own minima or saddles. RPBE has no dispersion term, so can put a state that dispersion binds, as it does a large adsorbed molecule, far too high.", "search": "Paths were searched with the potential PET-MAD (PET-MAD-S 1.6, learned from r²SCAN without spin), with D3(BJ) added. From 1 choice of reacting atoms it relaxed 80 poses with the bonds half made, tried to climb from 5 of them to saddles, and drove the bonds from 10 other starts, and found 10 paths, repeats included. One of the lowest paths was then tried in DFT. A lower path, or another reaction altogether, may exist. Beside those counts, a second search from 23 new starts, with another learned potential, offered DFT no further path. The lowest product was also sought by a second search, from new starts.", "zero_point_terms": "They are harmonic, from the vibrations of 10 atoms at and around the reacting bonds, with all the others held.", "warnings": "The optimiser's points go through the program's interface for dynamics, which can warn of a trajectory's energy whenever the search jumps to an unrelated structure. A real change of electronic state at a given structure shows against its single point, and is then listed as a doubt."}, "known_errors": ["This sort of step hasn't been checked against measurements. Where 17 saddles from the same search were set against experiments, mostly for small molecules on silicon and metals, r²SCAN+rVV10's energy from the gas was off by 0.38 eV on average (70% of their mean size), and too low in 16.", "In a random 44 steps with a whole barrier, a harder search from another seed moved that by a mean 0.04 eV (3%), and lowered no highest saddle by over 0.05 eV, but in two it found only a barrier 0.3 or 0.5 eV (5 or 48%) higher. Of eight with a partial or stray path, it lowered one by 1.05 eV (75% of those barriers' mean). Of 11 with no barrier, it gave a saddle in one. ", "Energies are electronic ones, extrapolated to no smearing, with no zero-point, thermal or entropy terms and no spin–orbit coupling. They hold for this slab and coverage, and the slab's size wasn't varied for this case.", "A surface that earlier steps prepared may not be in its lowest form. "], "reacting_bonds": {"mechanism_searched": "The reacting Ga atom and its F₃ are drawn away from every atom that holds them. They may rest on others before they desorb.", "site_and_mechanism": "directly", "bonds_to_break": ["Ga49–Sb59", "F63–Ga53"]}, "outcome": "No saddle was found. The atoms were dragged into the product's bonding, and fell out of it when they were let go. So as far as it was followed, the step needs only the rise to the products apart. The rest of the way to the gas wasn't calculated.", "values": [{"quantity": "rise with no saddle", "definition": "The energy of the products apart less that of the surface before the step. r²SCAN+rVV10 found no saddle on the way. The other methods didn't test for one.", "eV": {"r²SCAN+rVV10": 1.73, "HSE06-D3(BJ)": 1.68, "rev-vdW-DF2": 1.45, "RPBE": 0.86, "ωB97M-V": 1.63}, "agreement": "The slab's 4 methods with dispersion span 0.28 eV, or 16% of r²SCAN+rVV10's value.", "zero_point_term_to_add_eV": {"r²SCAN+rVV10": -0.03}}, {"quantity": "reaction energy", "definition": "The energy of the products apart less that of the surface before the step. It's negative where the step releases energy. The surface after is the lowest of 2 relaxed forms.", "eV": {"r²SCAN+rVV10": 1.73, "HSE06-D3(BJ)": 1.68, "rev-vdW-DF2": 1.45, "RPBE": 0.86, "ωB97M-V": 1.63}, "agreement": "The slab's 4 methods with dispersion agree on the sign, and span 0.28 eV, or 16% of r²SCAN+rVV10's value. RPBE, without dispersion, has the same sign as r²SCAN+rVV10.", "zero_point_term_to_add_eV": {"r²SCAN+rVV10": -0.03}}], "notes": ["A separate search over sites and conformers found no product of this equation alone that lies more than 0.05 eV below this path's."], "states": {"about": "All of these are r²SCAN+rVV10's, unless a key names another method. An atom's number is its place in the cell, and a bonded neighbour is any atom within about 1.3 times the sum of the covalent radii, which at a saddle can be a mere contact. Energies count from the surface before the step, with any arriving gas far away. Stiff vibrations are the harmonic ones above 1300 cm⁻¹, of the atoms around the reacting bonds alone. A slab's gap and edges are those of the whole thin slab at its k-points, surface states and underside included, so they aren't the material's own. Those points omit Γ, so they can overstate even the slab's gap, and serve only to compare states. Where a molecule has no bound empty level, its LUMO is a state of its box. The dipole is the whole cell's, and is positive where its positive end is on top.", "in_order": [{"state": "the surface before the step", "is": "a minimum", "energy_eV": 0.0, "lengths_Å": {"Ga49–Sb59": 2.61, "F63–Ga53": 2.01}, "stiff_vibrations_per_cm": [1927], "bonded_neighbours_Å": {"Ga49": "F65 1.74, F61 1.76, F63 1.92, Sb59 2.61", "Ga53": "F63 2.01, Sb57 2.61, Sb47 2.62, Sb59 2.67", "Sb59": "H66 1.71, Ga49 2.61, Ga53 2.67, Ga38 2.69", "F63": "Ga49 1.92, Ga53 2.01"}, "bader_charges_e": {"Ga49": 1.71, "Ga53": 0.63, "Sb59": -0.03, "F63": -0.77}, "gap_eV": {"r²SCAN+rVV10": 1.31, "HSE06-D3(BJ)": 1.65}, "band_edges_from_the_vacuum_eV": {"r²SCAN+rVV10": {"highest_filled": -5.63, "lowest_empty": -4.31}, "HSE06-D3(BJ)": {"highest_filled": -5.76, "lowest_empty": -4.11}}, "dipole_e_Å": -0.42}, {"state": "the path's start", "is": "a minimum", "energy_eV": 0.0, "lengths_Å": {"Ga49–Sb59": 2.61, "F63–Ga53": 2.01}}, {"state": "the path's end", "is": "no minimum, but the point to which the atoms were dragged", "energy_eV": 1.43, "lengths_Å": {"Ga49–Sb59": 4.13, "F63–Ga53": 4.18}}, {"state": "the surface after the step", "is": "a minimum", "stiff_vibrations_per_cm": [1848], "bonded_neighbours_Å": {"Ga53": "Sb57 2.60, Sb59 2.61, Sb47 2.62", "Sb59": "H66 1.73, Ga53 2.61, Ga38 2.66"}, "bader_charges_e": {"Ga53": 0.32, "Sb59": 0.14}, "gap_eV": {"r²SCAN+rVV10": 1.31, "HSE06-D3(BJ)": 1.65}, "band_edges_from_the_vacuum_eV": {"r²SCAN+rVV10": {"highest_filled": -4.97, "lowest_empty": -3.66}, "HSE06-D3(BJ)": {"highest_filled": -5.08, "lowest_empty": -3.43}}, "dipole_e_Å": 0.16}, {"state": "the leaving gas", "is": "a molecule of GaF₃", "bonded_neighbours_Å": {"Ga49": "F65 1.72, F63 1.72, F61 1.72", "F63": "Ga49 1.72"}, "bader_charges_e": {"Ga49": 2.07, "F63": -0.69}, "homo_lumo_gap_eV": {"r²SCAN+rVV10": 7.08, "HSE06-D3(BJ)": 8.57}}]}, "structures": {"about": "Positions in Å of the reacting groups and the atoms that hold them, with the vacuum along +z. The minima and saddles are r²SCAN+rVV10's. The slab is periodic in its plane, so two bonded atoms may be printed a cell apart.", "the path's start": "Ga38 2.26 6.17 12.57; Sb47 -0.02 1.48 12.73; Ga49 2.36 2.81 16.55; Ga53 -0.13 3.29 14.62; Sb57 -2.18 4.77 15.25; Sb59 2.08 4.76 14.85; F61 3.36 1.40 16.22; F63 0.58 2.22 16.17; F65 2.35 3.28 18.23; H66 1.41 5.91 15.91", "the surface after the step": "Ga38 15.13 5.97 12.80; Sb47 12.95 1.49 12.74; Ga53 12.95 3.52 14.40; Sb57 10.84 4.81 15.18; Sb59 15.25 4.57 15.06; H66 14.40 5.85 15.85"}, "run_times": ["search for the lowest product with the learned potential PET-MAD and D3(BJ), 4 runs (62 to 66 atoms): 128 to 212 s each on 16 vCPUs (AMD EPYC, Intel Xeon).", "r²SCAN+rVV10 relaxation, with the learned potential PET-MAD choosing the steps, 13 runs (60 to 66 atoms): 71 to 274 s each on 16 vCPUs (AMD EPYC, AMD EPYC 9755, Intel Xeon).", "r²SCAN+rVV10 single point, with a search for lower electronic states, 16 runs (60 to 66 atoms): 132 to 428 s each on 16 vCPUs (AMD EPYC, AMD EPYC 9755, Intel Xeon, Intel Xeon 6975P-C).", "r²SCAN+rVV10 relaxation of a molecule in the DFT code, with the learned potential PET-MAD choosing the steps, 3 runs (2 to 4 atoms): 11 to 33 s each on 8 vCPUs (AMD EPYC).", "r²SCAN+rVV10 single point of a molecule in the DFT code, with a search for lower electronic states, 3 runs (2 to 4 atoms): 17 to 29 s each on 8 vCPUs (AMD EPYC, AMD EPYC 9755).", "relaxations with the learned potential PET-MAD and D3(BJ) (66 atoms): 63 s on 8 vCPUs (Intel Xeon).", "search for the step's paths with the learned potential PET-MAD and D3(BJ) (66 atoms): 169 s on 16 vCPUs (AMD EPYC).", "starts for a second search with the learned potential PET-MAD and D3(BJ) (66 atoms): 127 s on 8 vCPUs (Intel Xeon).", "searches for saddles and their ends with a learned potential, and not DFT (66 atoms): 21 s on one shared H100.", "r²SCAN+rVV10 search for saddles and their ends in the DFT code, with the learned potential PET-MAD choosing the steps (66 atoms): 1,588 s on 16 vCPUs (Intel Xeon).", "first guesses at the step's saddles with the learned potential PET-MAD and D3(BJ) (66 atoms): 205 s on 16 vCPUs (AMD EPYC).", "relaxations with a learned potential, and not DFT (62 atoms): 2 s on one shared H100.", "checks of the proposed structures with the learned potential PET-MAD and D3(BJ) (66 atoms): 20 s on 8 vCPUs (Intel Xeon).", "rev-vdW-DF2 single point of a molecule in the DFT code, with a search for lower electronic states (4 atoms): 12 s on 8 vCPUs (AMD EPYC).", "RPBE single point of a molecule in the DFT code, with a search for lower electronic states (4 atoms): 8 s on 8 vCPUs (AMD EPYC).", "HSE06-D3(BJ) single point of a molecule in the DFT code, with a search for lower electronic states (4 atoms): 24 s on 8 vCPUs (AMD EPYC).", "ωB97M-V single point of a molecule in the DFT code, with a search for lower electronic states (4 atoms): 30 s on 8 vCPUs (AMD EPYC).", "rev-vdW-DF2 single point, with a search for lower electronic states, 2 runs (62 to 66 atoms): 102 to 110 s each on 16 vCPUs (AMD EPYC).", "RPBE single point, with a search for lower electronic states, 2 runs (62 to 66 atoms): 92 to 110 s each on 16 vCPUs (AMD EPYC).", "HSE06-D3(BJ) single point, with a search for lower electronic states, 2 runs (62 to 66 atoms): 25 to 31 s each on one H100.", "ωB97M-V single point, with a search for lower electronic states, 2 runs (62 to 66 atoms): 84 to 88 s each on one H100.", "r²SCAN+rVV10 force constants by finite differences in the DFT code, 2 runs (62 to 66 atoms): 960 to 2,173 s each on 16 vCPUs (AMD EPYC 9755, Intel Xeon).", "r²SCAN+rVV10 force constants by finite differences in the DFT code (4 atoms): 92 s on 8 vCPUs (AMD EPYC)."]}